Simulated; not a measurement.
{"step": "Al(CH3CH(CH2)CH3)3Cl* + Ti(CH3)Cl2* → Al(CH3CH(CH2)CH3)2Cl* + Ti(CH3CH(CH2)CH3)(CH3)Cl2*", "abbreviations": {"CH3CH(CH2)CH3": "isobutyl, C4H9"}, "face": "γ-TiAl(110)", "about": "Part of a network of reactions for the thermal atomic layer deposition of TiAl on itself. The slab was cut from the crystal at rev-vdW-DF2's lattice (a = 2.808, c = 4.064 Å), and is 8.4 Å thick, with its lowest 57% of atoms held and Al outermost. Its indices are those of the usual four-atom cell, whose a is √2 times that one. In rev-vdW-DF2 it had the lowest surface energy, by only 1 to 3%, of 8 endings of 5 low-index faces that aren't polar, each in its smallest cell, at chemical potentials midway between those of the film's equilibria with its two neighbouring solids. In rev-vdW-DF2's tests of this slab with Cl, CO and an adatom, a finer k-mesh than the energies' moved an energy of adsorption by up to 0.02 eV (1.3%), a wider cell (where the site was the same) by 0.02 eV (1.4%), and more held layers by 0.09 eV (6.0%), where the percentages are of those energies' mean size. The film is taken to be this form of the crystal, though it may grow in another, or be amorphous. The clean slab has no moment in rev-vdW-DF2, but r²SCAN+rVV10 has a magnetic state that is 5 meV an atom lower, which isn't used.", "method": "Plane-wave PAW DFT in our DFT code. rev-vdW-DF2 made the structures and vibrations, from starts that learned potentials proposed, and r²SCAN+rVV10, optB88-vdW and RPBE are single points on those structures. optB88-vdW is close kin to rev-vdW-DF2, so their agreement shows little, and RPBE has no dispersion, so it binds large fragments too weakly. A star marks what is adsorbed. Each fragment is alone in its cell on a clean face, where a film that grows is crowded and rough. Energies are electronic, with no zero-point energy unless they say so. The slab is Al64Ti48, with its lowest 64 atoms held, in a cell of 1.83 nm² by 30 Å, with a dipole correction. Its k-mesh is 2×2 shifted for structures and 2×2 shifted for energies, which are extrapolated from a Gaussian smearing of 0.2 eV. Each energy had a search for lower electronic states. rev-vdW-DF2's also tested for a magnet, and the other methods have spin only where it found one. Wavenumbers are with the slab held still, so by the reduced mass the stretch of a bond to one of its atoms is too low, by up to about half where that atom is much the lighter. Reactants and products are each at their lowest found, and apart, from runs that aren't among those timed here. Atoms count as bonded within 1.22 times the sum of their covalent radii plus 0.1 Å, and hollows of different stacking aren't told apart.", "search": "The learned potential PET-MAD began 18 scans and 40 guesses with the bonds half made, and refined the lowest, which it also tried at 24 other places. Another learned potential climbed from 32 copies of the lowest tops. DFT tried 4 of the lowest paths, and a lower one may exist. Moves between sites and conformers are taken to be faster than the step. One calculator jumped between all these structures, which is the likely cause of any warning on its trajectory's energy.", "known_errors": ["Against 15 barriers of small molecules on Ru, Rh, Ir and NiAl, derived from measurements (three are those of functionals that match molecular beams, one of them RPBE), the mean absolute error was 0.41 eV (46% of the mean size) in rev-vdW-DF2, 0.50 (55%) in r²SCAN+rVV10, 0.35 (39%) in optB88-vdW and 0.16 (18%) in RPBE. On average rev-vdW-DF2 put the 7 from the gas 0.56 eV (77%) too low, the 5 splittings on the surface 0.29 eV (31%) too low and the 3 recombinations 0.28 eV (22%) too high. In rev-vdW-DF2, 29 differences between them of over 0.2 eV (0.87 on average) were 58% off, and 86% had the right sign. So rev-vdW-DF2 missed our pass mark (0.2 eV and 25%, with differences under 50% off and 85% right in sign). RPBE met it. Trends between faces are barely tested. No measured case had a halogen, a precursor or a large ligand, or was on Mo or a silicide.", "In all 26 whole reactions that were checked against tabulated enthalpies (of metal halides, carbonyls and RuO₄), all four methods put the way from the gaseous precursor to the film too far uphill, by a mean 1.6 to 1.9 eV a molecule (47% to 57% of the mean size). Their spread doesn't show this error, and how it's shared among the steps is unknown.", "A random 162 steps were searched again on PET-MAD alone, about three times as hard and from another seed. In rev-vdW-DF2 its top was over 0.1 eV lower (about 14% of a typical barrier) in 24, and that much higher in 11. Only 10 of the lower ones were converged saddles that lead to the products, and those were at most 0.5 eV lower.", "As a test of the program alone, VASP made r²SCAN+rVV10 single points on the same structures for 1099 steps of smaller fragments without spin. Its barriers differed from our DFT code's by a mean 0.004 eV (0.6% of their mean size), and by at most 0.03."], "outcome": "The top is a saddle that was converged on DFT's forces, with a negative curvature along its mode. DFT relaxations from its two sides gave the structures before and after it. Those could stop at 0.05 eV/Å, so either may be a shelf and no true minimum.", "top_above_the_reactants_eV": {"rev-vdW-DF2": 0.86, "r²SCAN+rVV10": 0.83, "optB88-vdW": 0.88, "RPBE": 1.14, "range": "0.31 eV, 33% of their mean size (0.05 eV without RPBE)"}, "reaction_energy_eV": {"rev-vdW-DF2": -0.61, "r²SCAN+rVV10": -0.78, "optB88-vdW": -0.43, "RPBE": -0.19, "range": "0.59 eV, 117% of their mean size (0.35 eV without RPBE)", "signs": "agree"}, "rates": {"about": "By transition-state theory, at kT/h over the highest in free energy of the top and the two sides, with no tunnelling, diffusion or count of equivalent paths. Where two fragments meet, a constant is per site, and is to be multiplied by both coverages. The adsorbate's atoms vibrate harmonically on a rigid slab, with imaginary modes and those under 50 cm⁻¹ raised to that, which understates the entropy of what is loosely bound.", "°C": [200, 300, 400], "forward": {"rev-vdW-DF2_zero_point_change_to_the_top_eV": 0.03, "rev-vdW-DF2_prefactor_over_the_top_at_300_°C_per_s": "9.4e+11", "log10_rate_constant_per_s": {"rev-vdW-DF2": [2.5, 4.2, 5.3], "r²SCAN+rVV10": [2.7, 4.4, 5.5], "optB88-vdW": [2.2, 3.9, 5.1], "RPBE": [-0.6, 1.7, 3.2], "range": [3.3, 2.7, 2.3], "range_without_RPBE": [0.5, 0.5, 0.4]}}, "backward": {"rev-vdW-DF2_zero_point_change_to_the_top_eV": 0.01, "rev-vdW-DF2_prefactor_over_the_top_at_300_°C_per_s": "7.9e+12", "log10_rate_constant_per_s": {"rev-vdW-DF2": [-2.9, -0.1, 1.9], "r²SCAN+rVV10": [-4.5, -1.4, 0.7], "optB88-vdW": [-1.2, 1.2, 3.0], "RPBE": [-1.4, 1.1, 2.9], "range": [3.3, 2.6, 2.3], "range_without_RPBE": [3.3, 2.6, 2.3]}}}, "in_rev-vdW-DF2": {"apart": {"Al(CH3CH(CH2)CH3)3Cl*": "Cl to 1 Al", "Ti(CH3)Cl2*": "Ti to 4 Al and 1 Ti; C to 1 Al; Cl to 1 Al (×2)", "Al(CH3CH(CH2)CH3)2Cl*": "Al to 3 Al and 1 Ti; C to 1 Al; Cl to 1 Al", "Ti(CH3CH(CH2)CH3)(CH3)Cl2*": "Ti to 4 Al and 1 Ti; C to 1 Al (×2); Cl to 1 Al (×2)"}, "along_the_path": {"before": {"eV_against_the_top_on_the_structures_mesh": -0.55, "parting_Al1–C2_Å": 2.02, "forming_C2–Ti42_Å": 4.49, "bonded": "Cl to 1 Al (×3); Ti to 4 Al and 1 Ti; C to 1 Al"}, "top": {"eV_against_the_top_on_the_structures_mesh": 0.0, "parting_Al1–C2_Å": 2.39, "forming_C2–Ti42_Å": 3.03, "bonded": "C to 1 Al (×2); Cl to 1 Al (×3); Ti to 4 Al and 1 Ti"}, "after": {"eV_against_the_top_on_the_structures_mesh": -0.5, "parting_Al1–C2_Å": 4.84, "forming_C2–Ti42_Å": 2.4, "bonded": "C to 1 Al (×2); Ti to 4 Al and 1 Ti; Cl to 1 Al (×2)"}}, "at_the_top": {"bonds_to_the_slab_Å": {"C2–Al(s)": [2.49], "Cl41–Al(s)": [2.53], "Ti42–Ti(s)": [2.67], "Ti42–Al(s)": [2.73, 2.84, 2.9, 2.94], "C43–Al(s)": [2.18], "Cl47–Al(s)": [2.35], "Cl48–Al(s)": [2.42]}, "own_bonds_Å": {"Al1–C2": 2.39, "C2–C5": 1.53, "C5–C7": 1.53, "C5–C11": 1.53, "Al1–C15": 1.98, "C15–C18": 1.54, "C18–C20": 1.53, "C18–C24": 1.53, "Al1–C28": 1.99, "C28–C31": 1.54, "C31–C33": 1.53, "C31–C37": 1.53, "Al1–Cl41": 2.3, "Ti42–C43": 2.26, "Ti42–Cl47": 2.48, "Ti42–Cl48": 2.42}, "bader_charge_e": -1.93, "bader_charges_e": {"Al1": 2.21, "C2": -0.69, "C5": 0.09, "C7": 0.02, "C11": 0.0, "C15": -0.67, "C18": 0.09, "C20": 0.03, "C24": 0.03, "C28": -0.67, "C31": 0.09, "C33": 0.02, "C37": 0.01, "Cl41": -0.88, "Ti42": 1.09, "C43": -0.71, "Cl47": -0.78, "Cl48": -0.76}, "work_function_eV": {"clean": 4.27, "with_it": 4.24}, "d_band_centre_of_the_bonded_atoms_when_clean_eV": 1.13, "largest_move_of_a_slab_atom_Å": 0.23, "wavenumbers_cm-1": "292i 26 29 39 47 50 64 68 78 84 87 91 99 103 112 120 121 135 145 155 157 164 171 178 184 191 200 217 222 231 232 237 255 258 269 272 277 306 316 335 346 353 371 373 378 386 414 420 453 486 541 566 598 609 616 657 681 779 789 803 811 882 896 899 908 934 938 940 944 946 949 997 1005 1023 1053 1096 1134 1145 1161 1162 1165 1171 1187 1191 1196 1290 1297 1299 1301 1305 1320 1330 1338 1341 1347 1350 1362 1366 1374 1391 1393 1397 1425 1429 1432 1436 1437 1438 1445 1450 1451 1452 1455 1458 2793 2848 2859 2871 2879 2888 2903 2912 2923 2925 2930 2938 2938 2942 2948 2964 2972 2975 2985 2985 2989 2995 2997 3001 3005 3005 3012 3017 3030 3036", "structure_Å": "Al1 0.00 0.00 4.21; C2 1.28 -1.32 2.68; H3 1.98 -0.59 3.11; H4 0.38 -0.92 2.18; C5 1.28 -2.79 3.11; H6 1.88 -3.37 2.38; C7 1.87 -3.01 4.51; H8 1.20 -2.60 5.28; H9 1.98 -4.09 4.70; H10 2.86 -2.55 4.64; C11 -0.12 -3.40 3.06; H12 -0.65 -3.10 2.13; H13 -0.07 -4.50 3.09; H14 -0.74 -3.06 3.90; C15 1.27 1.14 5.20; H16 1.63 1.92 4.49; H17 0.66 1.69 5.94; C18 2.48 0.51 5.92; H19 3.00 -0.18 5.22; C20 2.03 -0.30 7.14; H21 2.88 -0.80 7.62; H22 1.29 -1.07 6.88; H23 1.56 0.36 7.88; C24 3.50 1.57 6.34; H25 3.88 2.13 5.47; H26 3.04 2.30 7.03; H27 4.36 1.12 6.86; C28 -1.48 -0.85 5.23; H29 -1.22 -1.90 5.45; H30 -1.36 -0.34 6.21; C31 -2.97 -0.77 4.83; H32 -3.54 -1.34 5.59; C33 -3.49 0.67 4.86; H34 -3.32 1.13 5.84; H35 -4.58 0.69 4.66; H36 -3.00 1.29 4.09; C37 -3.26 -1.43 3.48; H38 -4.33 -1.36 3.24; H39 -2.98 -2.49 3.47; H40 -2.71 -0.92 2.67; Cl41 -0.76 1.34 2.50; Ti42 3.90 -0.42 1.47; C43 4.39 -2.49 2.24; H44 5.49 -2.58 2.32; H45 4.06 -1.88 3.11; H46 3.96 -3.48 2.44; Cl47 6.14 0.12 2.39; Cl48 3.28 1.73 2.40; Al(s) 1.49 -1.21 0.20; Al(s) -0.74 0.58 0.09; Ti(s) 3.86 -0.31 -1.20; Al(s) 6.25 0.59 0.10; Al(s) 3.92 2.19 0.11; Al(s) 3.82 -2.80 0.16"}}, "notes": ["Whatever has over nine atoms other than H is in a wider cell than the rest. Each energy is taken against its own cell's clean slab."], "doubts": ["Some of these results are doubtful; see the notes after them."], "notes_on_the_results": {"doubts": ["Ti(CH3)Cl2* has a moment, but r²SCAN+rVV10 would make the whole slab a magnet. So that method ran without spin, and its energy includes rev-vdW-DF2's change with spin, of -0.01 eV.", "Ti(CH3)Cl2* has a moment in RPBE that differs from rev-vdW-DF2's by over 2 μB, so that energy may include the slab's own magnetism."]}, "run_times": ["a search for a fragment's poses with the learned potential PET-MAD (153 atoms): 1,429 s on 16 vCPUs (AMD EPYC).", "a search for a step's saddles with the learned potential PET-MAD (160 atoms): 3,585 s on 16 vCPUs (AMD EPYC).", "rev-vdW-DF2 search for a saddle and its ends in our DFT code, with the learned potential PET-MAD choosing the steps, 2 runs (160 atoms): 1,846 to 2,264 s each on 16 vCPUs (AMD EPYC, Intel Xeon).", "rev-vdW-DF2 relaxation of a slab in our DFT code (112 atoms): 58 s on 16 vCPUs (AMD EPYC).", "rev-vdW-DF2 single point on a slab in our DFT code, with a search for lower electronic states, 3 runs (112 to 160 atoms): 33 to 1,793 s each on 16 vCPUs (AMD EPYC, Intel Xeon).", "r²SCAN+rVV10 single point on a slab in our DFT code, with a search for lower electronic states, 2 runs (112 to 160 atoms): 129 to 275 s each on 16 vCPUs (AMD EPYC, Intel Xeon).", "optB88-vdW single point on a slab in our DFT code, with a search for lower electronic states, 2 runs (112 to 160 atoms): 51 to 278 s each on 16 vCPUs (AMD EPYC, Intel Xeon).", "RPBE single point on a slab in our DFT code, with a search for lower electronic states, 2 runs (112 to 160 atoms): 94 to 124 s each on 16 vCPUs (Intel Xeon).", "searches for saddles and their ends with a learned potential, and not DFT (160 atoms): 34 s on one shared H100.", "rev-vdW-DF2 force constants of an adsorbate by finite differences in our DFT code, 8 runs (160 atoms): 1,032 to 3,876 s each on 16 vCPUs (AMD EPYC, Intel Xeon)."]}